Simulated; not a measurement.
{"formula": "MgAgGa2", "space_group": "C2/c", "property": "optical response and colour of a metal", "method": {"name": "r²SCAN", "program": "dft", "known_error": "In our tests on 21 metals, its reflectance near 633 nm missed the measured one by 4 percentage points in the median, but by 19 to 28 in copper, TiN and AuAl₂, and in an earlier test by 38 in VN."}, "notes": ["The spectrum is that of independent particles, without local fields or spin–orbit coupling. The free electrons' damping isn't calculated, but taken as 0.1 eV. The transitions between bands are smeared by 0.1 eV, and their lifetimes, which would smooth peaks and dips, are left out.", "A reflectance is a flat surface's at normal incidence, and the colour is that of its mirror reflection in daylight. They and ε are means over polarisations. The film is free-standing and has that mean ε, and the sunlight is AM1.5G. The sphere is far smaller than the wavelength, and a value for a range is a mean over photon energy.", "r²SCAN puts the filled d bands of Ag too high, so any transitions from them begin too low, in a true metal by some tenths of an eV.", "The lowest plasmon is taken as the first energy at which ε₁ rises through zero with an ε₂ under 2, or under 5 if that zero is sharp. The strongest peak of energy loss can lie far higher. Over 8 eV ε₁ often grazes zero, so the plasmon can be many eV wide, and another zero could have counted. Its energy hasn't been tested against measurement."], "structure": {"cell": {"a": 5.087, "b": 12.406, "c": 5.475, "beta": 119.43}, "sites": [["Mg", "4e", 0, 0.1332, 0.25], ["Ag", "4e", 0, 0.7387, 0.25], ["Ga", "8f", 0.179, 0.4216, 0.1295]], "relaxed_in": "r²SCAN", "starting_structure": "a calculated one from the Alexandria database"}, "values": {"unscreened_plasma_energy_of_free_electrons_eV": 6.3, "least_unscreened_plasma_energy_over_polarisations_eV": 5.75, "polarisation_of_plasmon_and_onset": "in the direction in which the crystal conducts best", "lowest_plasmon_eV": 11.9, "interband_onset_eV": null, "reflectance_percent": {"450 nm": 77, "550 nm": 77, "633 nm": 78, "650 nm": 79}, "permittivity_at_633_nm": {"ε1": -26, "ε2": 25}, "interband_ε2": {"0.5 eV": 120, "0.75 eV": 79, "1 eV": 63, "1.25 eV": 55, "1.5 eV": 47, "2 eV": 24, "3 eV": 10, "5 eV": 2.3}, "plasmonic_quality_−ε1/ε2_at_633_nm": 1.0, "colour_CIELAB": {"L*": 90, "a*": 1, "b*": 0, "C*": 1}, "sunlight_absorbed_by_an_opaque_piece_percent": 21, "daylight_through_a_10_nm_film_percent": 15, "width_of_hyperbolic_range_eV": 0.0, "absorption_of_a_small_sphere_in_water_um2_per_um3": {"400 to 700 nm": 8.1, "700 to 1350 nm": 2.1}, "mean_interband_ε2_from_800_to_2500_nm": 68}, "ground_state": {"method": "r²SCAN", "program": "dft", "energy_above_hull_meV_per_atom": 93, "magnetic_order": "none"}, "notes_on_the_results": {"notes": ["The free electrons' plasma energy is 6.30 eV (7.1 at 3° from a, 6.0 along b and 5.8 nearly perpendicular to the ab plane). The plasmon is given for light polarised in the direction in which the crystal conducts best. With the transitions between bands, the lowest plasmon lies at 11.90 eV, where that polarisation's ε₁ rises through zero and ε₂, with the free electrons' part, is 0.67.", "For light polarised in the direction in which the crystal conducts best, the ε₂ of the transitions between bands is already over 1 at 0.3 eV, the lowest energy that is looked at, so no onset is given. A clear window, in which it stays under 1 just above the plasmon, is looked for only where the plasmon lies under 5 eV.", "At 633 nm, depending on the polarisation, the reflectance runs from 74 to 83%, a contrast of 9 points.", "The absorption of a small sphere of it in water has no strong, clear peak between 0.5 and 5 eV, but rises to 154 μm² per μm³ by 5 eV. The sphere's plasmon needs ε₁ near −3.5 and a small ε₂.", "The remaining notes are on the crystal's structure and ground state.", "Another structure of this formula, one from Alexandria in space group Fmmm, lies 35 meV per atom below the crystal."]}, "run_times": {"this_property": ["r²SCAN single point with independent-particle optics (8 atoms, 432 k-points, 102 bands, k·p interpolation between the k-points): 3.9 min on 4 vCPUs (Intel Xeon)."]}}